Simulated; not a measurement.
{"formula": "MgBrCl", "space_group": "C2/m", "property": "electric field gradients and quadrupole couplings", "method": {"name": "r²SCAN+rVV10", "program": "dft", "known_error": "In our tests on 74 crystals, 83 quadrupole couplings of various elements lay typically 10% from the measured ones, and within 25% four times in five, though small ones can be far off."}, "notes": ["The gradients are for atoms at rest. Vzz is the tensor's principal value of largest size. A coupling is the size of eQVzz/h, for the isotope's tabulated quadrupole moment Q (Stone, IAEA, INDC(NDS)-0833, 2021).", "The remaining notes are on the crystal's structure and ground state.", "The gap of a halide in r²SCAN+rVV10 is typically 25 to 35% too narrow, by our tests."], "caution": "Some of these results are doubtful; see the notes after them.", "structure": {"cell": {"a": 13.596, "b": 3.734, "c": 6.438, "beta": 116.37}, "sites": [["Mg", "4i", 0.2502, 0, 0.2443], ["Br", "4i", 0.3756, 0, 0.6997], ["Cl", "4i", 0.1403, 0, 0.8123]], "relaxed_in": "r²SCAN+rVV10", "starting_structure": "a calculated one from the Alexandria database"}, "values": {"sites": {"Mg": {"Vzz_1e21_V_per_m2": 0.199, "asymmetry": 0.17, "isotope": "25Mg", "quadrupole_coupling_size_MHz": 0.957, "highest_NQR_line_MHz": 0.286}, "Br": {"Vzz_1e21_V_per_m2": -2.17, "asymmetry": 0.95, "isotope": "79Br", "quadrupole_coupling_size_MHz": 16.2, "highest_NQR_line_MHz": 9.25}, "Cl": {"Vzz_1e21_V_per_m2": -2.73, "asymmetry": 0.34, "Vzz_axis": "at 60° to its shortest bond (to Mg)", "isotope": "35Cl", "quadrupole_coupling_size_MHz": 5.39, "highest_NQR_line_MHz": 2.75}}}, "ground_state": {"method": "r²SCAN+rVV10", "program": "dft", "energy_above_hull_meV_per_atom": 4, "magnetic_order": "none"}, "notes_on_the_results": {"notes": ["By Löwdin's projections, Cl's p orbital along the axis of Vzz holds 1.93 electrons, and the two across it 1.90 each on average. These counts move charge from anions to cations, so they compare only between sites with like neighbours, and to about 0.03 electron. In our tests an imbalance of under 0.2 electron followed the gradient poorly.", "Where the asymmetry is near 1, Vzz's sign and axis say little."]}, "run_times": {"this_property": ["r²SCAN+rVV10 single point with electric field gradients (6 atoms, 288 k-points): 17 s on 4 vCPUs (Intel Xeon).", "r²SCAN+rVV10 single point (6 atoms, 288 k-points): 23 s on 4 vCPUs (Intel Xeon).", "Together these used 2.7 vCPU-minutes."]}}